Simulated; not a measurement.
{"formula": "PrP3O9·3H2O", "space_group": "P-6", "property": "large polarons", "method": {"name": "r²SCAN, by Fröhlich's model and Feynman's solution of it, from the band masses, the Born charges and the vibrations at Γ", "program": "our DFT code", "known_error": "In our tests on six simple semiconductors and halides, the electrons' coupling lay within 20% of the value that follows from measurements in five (listed by Devreese, arXiv:cond-mat/0004497) and was half of it in CuCl (whose measured phonon we took from memory), and holes, edges of d or f bands and compounds of Pb, Bi or Po weren't tested; none of those tests used our PAW files with 4f in the core."}, "notes": ["With 4f held in the core, the band edges are those of the other electrons, and the real crystal may have a 4f level between them.", "Masses are in electron masses, at the polar phonons' energy from each band edge, and α is the Fröhlich coupling. The model leaves out short-range forces, which can trap a carrier whatever its α.", "The remaining notes are on the crystal's structure and ground state.", "Pr is calculated as trivalent, with its 4f electrons held in the core, so their moment and levels are left out. Its PAW file is pslibrary's, regenerated with an added f projector that was set by agreement with VASP.", "Pr's filled 4f level can really lie above the anions' bands, and narrow the gap greatly.", "The gap in r²SCAN is usually too narrow, unless a real 4f level lies inside it."], "caution": "Some of these results are doubtful; see the notes after them.", "structure": {"cell": {"a": 6.672, "c": 6.137}, "sites": [["Pr", "1a", 0, 0, 0], ["H", "6l", 0.0402, 0.4929, 0.1242], ["P", "3k", 0.386, 0.279, 0.5], ["O", "3j", 0.0325, 0.3999, 0], ["O", "3k", 0.476, 0.0974, 0.5], ["O", "6l", 0.2668, 0.2617, 0.2905]], "relaxed_in": "r²SCAN", "starting_structure": "a calculated one from the Materials Project"}, "values": {"electron_frohlich_coupling": 2.77, "electron_polaron_binding_meV": 173, "electron_polaron_mass_m_e": 0.93, "hole_frohlich_coupling": null, "hole_polaron_binding_meV": null, "hole_polaron_mass_m_e": null, "mean_longitudinal_polar_phonon_meV": 60}, "ground_state": {"method": "r²SCAN", "program": "our DFT code", "energy_above_hull_meV_per_atom": 30, "magnetic_order_without_4f_moments": "none"}, "notes_on_the_results": {"notes": ["ε∞ is 2.52 and ε₀ is 6.15, and 1/ε∞ − 1/ε₀, as a mean over directions, is 0.234. The longitudinal polar modes that screen most lie between 19 and 162 meV. One mean stands for them only roughly.", "Electrons, at Γ: the conductivity mass is 0.53, and α uses ⟨√m⟩² = 0.53. Summed over the polar modes, α is 2.77, and with a mean phonon of 60 meV the length √(ħ/2mω) is 10.9 Å. The polaron is bound by 173 meV, and its mass is 0.93.", "Holes, at L: the conductivity mass is 11, and α uses ⟨√m⟩² = 17. Summed over the polar modes, α is 15.96, and with a mean phonon of 60 meV the length √(ħ/2mω) is 1.9 Å. The polaron is bound by 1800 meV, and its mass is 19000. With the band's anisotropy, the coupling is taken to add to the polaron's mass as α = 17.70 would in a round band. By direction and band, the masses run from about 7.7 to 61 or more, so one mass stands for them only roughly. The polaron's binding and mass are unsure, since so strongly coupled a carrier may well trap itself and hop, which a large polaron's model doesn't describe. None of these numbers for the holes counts as a value, since in r²SCAN another valley at M, or a flat stretch of the band, lies within 0.05 eV of their edge, and the model leaves that out."]}, "run_times": {"this_property": ["Our DFT code, r²SCAN DFPT Γ-point phonons, permittivity and Born charges with their ground state (22 atoms, 4×4×4 k-mesh): 5.2 min on 16 vCPUs (AMD EPYC).", "Our DFT code, r²SCAN single point with band energies, 2 runs (22 atoms, 4×4×4 k-mesh): 9 s (bands at 49 k-points) and 12 s (bands at 91 k-points) on 16 vCPUs (AMD EPYC).", "Our DFT code, r²SCAN single point with band energies, 2 runs (22 atoms, 4×4×4 k-mesh, bands at 7 k-points): 11 to 14 s each on 4 vCPUs (AMD EPYC).", "Together these used 91 vCPU-minutes."]}}